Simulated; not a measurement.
{"formula": "Mg2NF", "space_group": "I4_1/amd", "property": "point defect", "of": {"defect": "N vacancy"}, "method": {"name": "HSE06 supercell at one k-point, with the atoms held where r²SCAN left them after a search in PBEsol, and corrected for its size", "program": "VASP 6.6.1, with our DFT code for the band gap and the permittivities, and pydefect 0.10.1 for the correction", "known_error": "Seven anion vacancies' levels were 0.5 eV from measured ones on average."}, "notes": ["Charges from +3 to +1 were calculated, in a supercell of 72 atoms whose images lie 10.1 Å apart. There, at one mean-value k-point, away from Γ, VASP relaxed six defect structures with PBEsol, and then, with r²SCAN, the best at each charge that the defect held. A relaxation stops, often at its first step in the second functional, once it is predicted to gain under 4 meV more in the first or 8 meV in the second, and that gain is counted. One that runs out of steps may have up to 50 meV left. The size correction (after Kumagai and Oba) uses a static permittivity of 9.0 to 12.5 by axis.", "The remaining notes are on the crystal's structure and ground state.", "The gap in r²SCAN is typically 20 to 30% too narrow, by our tests."], "caution": "Some of these results are doubtful; see the notes after them.", "values": {"host_band_gap_eV": 3.6, "stable_charges": [3, 2, 1, 0], "further_charges_may_be_stable": true, "transition_levels": [{"charges": "+3/+2", "above_valence_band_eV": 0.64, "below_conduction_band_eV": 2.96}, {"charges": "+2/+1", "above_valence_band_eV": 1.11, "below_conduction_band_eV": 2.49}, {"charges": "+1/0", "above_valence_band_eV": 3.56, "below_conduction_band_eV": 0.04, "kind": "shallow donor"}]}, "structure": {"origin_choice": 2, "cell": {"a": 4.173, "c": 10.054}, "sites": [["Mg", "8e", 0, 0.25, 0.0874], ["N", "4a", 0, 0.75, 0.125], ["F", "4b", 0, 0.25, 0.375]], "relaxed_in": "r²SCAN", "starting_structure": "a calculated one from the Materials Project"}, "ground_state": {"method": "r²SCAN", "program": "our DFT code", "energy_above_hull_meV_per_atom": 4, "magnetic_order": "none"}, "notes_on_the_results": {"notes": ["VASP then ran HSE06 on three of the defect's structures and on the perfect cell, with the atoms held. Those are the states that were stable in r²SCAN or might become so, and the hybrid hasn't tested any other charge. The valence-band top is the perfect cell's highest level, moved by r²SCAN's step from its k-point to the true top, and the gap of 3.6 eV is HSE06's by our DFT code.", "As the Fermi level rises through the gap, the defect's charge goes from +3 to +2, then +1, then 0. (+3/+2) lies 0.64 eV above the valence-band top and 2.96 eV below the conduction-band bottom. (+2/+1) lies 1.11 eV above the valence-band top and 2.49 eV below the conduction-band bottom. (+1/0) is shallow: no supercell had that charge, and a hydrogen-like model with a calculated band mass of 0.31 free-electron masses binds it by roughly 0.042 eV. No negative state was found to be stable in the gap.", "Counting from the valence-band top, the study from r²SCAN's energies, in the same gap, has (+3/+2) at 0.63 eV; (+2/+1) at 1.24 eV; (+1/0) shallow, about 0.042 eV from the conduction-band bottom by a hydrogen-like model.", "At a charge of +3, its 6 nearest Mg (at first 2.13 Å away) move by 0.2 to 0.6 Å outwards. At a charge of +2, with one unpaired electron and 50% of the atoms' spin on four N, its 6 nearest Mg (at first 2.13 Å away) move by 0.1 to 0.4 Å outwards. At a charge of +1, its 6 nearest Mg (at first 2.13 Å away) move about 0.1 Å outwards.", "No run was made at a charge of 0, so a deeper state there isn't ruled out. No run was made at a negative charge, since the search stops where PBEsol shows no level of the defect's own for more electrons, so such a state isn't ruled out. No search was made for a distortion that traps its electron on the host's atoms, and one so light is taken to stay free.", "The study in r²SCAN has these doubts, which the hybrid hasn't tested. With the Fermi level at the valence-band top, F on N's site and a distant vacancy of F together cost 1.9 eV less, so there this vacancy may turn into such a pair.", "A shallow level's depth isn't the hybrid's own, since the model takes its mass and permittivity from the study in r²SCAN. HSE06 often makes so wide a gap too narrow, by a few tenths of an eV or, in the widest, by over 2 eV, so levels may lie further from one edge or both than is given, and one just inside the true gap may be missed."]}, "run_times": {"this_property": ["Our DFT code, r²SCAN single point (8 atoms, 128 k-points): 5 s on 4 vCPUs (AMD EPYC).", "Our DFT code, HSE06 single point with band energies (8 atoms, 147 k-points, bands at 2 k-points): 20 s on 16 vCPUs (AMD EPYC).", "Our DFT code, r²SCAN single point with band energies (8 atoms, 243 k-points, bands at 4 k-points): 4 s on 4 vCPUs (AMD EPYC).", "Our DFT code, r²SCAN DFPT Γ-point phonons, permittivity and Born charges with their ground state (8 atoms, 200 k-points, further k-points of its own for the field's response): 12 s on 16 vCPUs (AMD EPYC).", "pydefect, finite-size charge corrections, 12 runs: 2 to 3 s each on 4 vCPUs, summing to 26 s.", "Its runs, timed or not, include those on the perfect crystal, and the semilocal search for the defect's structures."]}}